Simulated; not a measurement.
{"formula": "RbLi3Pa4O12", "space_group": "Im-3", "property": "band gap", "method": {"name": "HSE06, without phonons or spin–orbit coupling, but for the values that name the coupling", "program": "dft", "known_error": "In our three tests on gaps that end in an empty f level, HSE06 without spin–orbit coupling lay 0 to 1.1 eV above the measured optical gap."}, "notes": ["The change that spin–orbit coupling makes to the gap is from HSE06 made self-consistent with it.", "The remaining notes are on the crystal's structure and ground state.", "Few compounds of Pa have been made, so a missing competing phase is likelier than usual."], "structure": {"cell": {"a": 8.23}, "sites": [["Rb", "2a", 0, 0, 0], ["Li", "6b", 0, 0.5, 0.5], ["Pa", "8c", 0.25, 0.25, 0.25], ["O", "24g", 0, 0.1815, 0.3082]], "relaxed_in": "r²SCAN", "starting_structure": "a calculated one from the Alexandria database"}, "values": {"band_gap_eV": 5.11, "gap_type": "direct", "valence_top_at": "H", "conduction_bottom_at": "H", "least_direct_gap_eV": 5.11, "band_gap_with_spin_orbit_eV": 4.52, "gap_type_with_spin_orbit": "indirect", "least_direct_gap_with_spin_orbit_eV": 4.6}, "ground_state": {"method": "r²SCAN", "program": "dft", "energy_above_hull_meV_per_atom": 88, "band_gap_eV": 3.53, "band_gap_with_spin_orbit_eV": 2.97, "magnetic_order": "none"}, "run_times": {"this_property": ["HSE06 single point with band energies, 2 runs (20 atoms, 3×3×3 k-mesh): 25 s (bands at 1 k-point) and 51 s (bands at 3 k-points) on 16 vCPUs (Intel Xeon).", "HSE06+SOC single point with band energies (20 atoms, 3×3×3 k-mesh, bands at 1 k-point): 5.1 min on 32 vCPUs (Intel Xeon).", "Together these used 3.0 vCPU-hours."]}}